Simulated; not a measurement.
{"formula": "Cs2CO3", "space_group": "Pnma", "property": "refractive index and optical absorption", "method": {"name": "r²SCAN by independent particles, moved to HSE06's gap, without excitons, local fields, phonons or spin–orbit coupling", "program": "dft", "known_error": "In our tests on 54 crystals with direct gaps over 1.2 eV, it missed the refractive index measured below the gap by 3% on average, while Abbe numbers were about a quarter too high, and absorption near the edge was often only half the measured."}, "notes": ["The remaining notes are on the crystal's structure and ground state.", "The gap in r²SCAN is typically 20 to 30% too narrow, by our tests."], "structure": {"cell": {"a": 8.045, "b": 6.225, "c": 10.48}, "sites": [["Cs", "4c", 0.0167, 0.25, 0.2172], ["Cs", "4c", 0.1707, 0.25, 0.5846], ["C", "4c", 0.269, 0.25, 0.9182], ["O", "4c", 0.3109, 0.25, 0.0377], ["O", "8d", 0.2496, 0.5698, 0.3586]], "relaxed_in": "r²SCAN", "starting_structure": "a calculated one from the Materials Cloud three-dimensional crystals database, as copied in the data set Massive Atomic Diversity"}, "values": {"refractive_index_at_long_wavelengths": 1.59, "electronic_permittivity": 2.54, "refractive_index_at_589_nm": 1.61, "refractive_index_at_589_nm_by_polarisation": {"along a": 1.56, "along b": 1.64, "along c": 1.63}, "birefringence_at_long_wavelengths": 0.079, "birefringence_at_589_nm": 0.085, "abbe_number": 57, "onset_of_direct_absorption_at_1_per_μm_eV": 6.15, "onset_above_band_gap_eV": 1.37, "onset_of_direct_absorption_at_10_per_μm_eV": 7.24, "direct_absorption_at_589_nm_per_μm": 0, "efficiency_of_an_ideal_solar_cell_0.5_μm_thick_by_direct_absorption_percent": 0.0}, "ground_state": {"method": "r²SCAN", "program": "dft", "energy_above_hull_meV_per_atom": 0, "magnetic_order": "none"}, "notes_on_the_results": {"notes": ["Every transition is moved up by 1.09 eV, which makes the least direct gap 4.78 eV, as in HSE06. That is also its band gap.", "The transition across r²SCAN's least direct gap, at Γ, is forbidden or nearly so: its Kane energy 2|p|²/m is under 0.01 eV. The first transition at that point whose mean Kane energy is 1 eV or more lies 2.80 eV higher.", "Direct absorption that is under 1 per μm, but can still matter in a thick piece, begins at the least direct gap of 4.78 eV.", "Some polarisation reaches 1 per μm at 6.05 eV, and at 6.48 eV all of them do, a spread of 0.43 eV. By axis, it is first reached at 6.48 eV along a, 6.05 eV along b and 6.10 eV along c.", "Up to 12 eV, the mean ε₂, smoothed, has peaks of 3.7 at 8.3 eV, 2.2 at 9.5 eV and 1.2 at 11.4 eV.", "The onsets share the error of HSE06's gap. In our tests on crystals other than halides to which it gave 4 to 6 eV, HSE06 missed 14 measured band gaps by 0.4 eV on average, nearly always too narrow, and 28 edges of absorption by as much, either way."]}, "run_times": {"this_property": ["HSE06 single point with band energies (24 atoms, 12 k-points, bands at 6 k-points): 33 s on 16 vCPUs (AMD EPYC).", "r²SCAN single point with independent-particle optics, 2 runs (24 atoms, 36 k-points): 33 s (1 k-point for the optics, 51 empty bands) and 10 min (99 empty bands) on 4 vCPUs (AMD EPYC).", "Together these used 51 vCPU-minutes."]}}